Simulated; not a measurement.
{"property": "migration barrier of a dopant or an impurity", "host": "BN", "host_structure": "zinc-blende", "guest": "Ga", "defect": "interstitial Ga", "charge": 1, "unpaired_electrons": 0, "choice_of_charge": "A rough first look in r²SCAN tried the charges +3 and +1. This one was taken as the lowest of those over part of the gap. It needn't be the stable one at a given Fermi level.", "definition": "The highest point of the lowest path that was found on which the guest can travel without end in at least one direction, counted from the defect's lowest form (a form is a relaxed local minimum), at a fixed charge and spin. As for diffusion in equilibrium, the path needn't pass through that form, though a guest that starts there has to get out of it first. The guest may take a host atom's site while that atom stays beside it (within 3.3 Å for the lowest form, unless the path has a lower one, and about 4.7 Å on the way, or 0.3 Å more in the larger cell). It leaves out the energy to form the defect, and any trapping at others.", "method": "Plane-wave PAW DFT in our DFT code, on the host's r²SCAN lattice, with the supercell fixed and all atoms free. Forms were relaxed from many starts and joined by climbing-image elastic bands, in r²SCAN at 420 eV, in 128 sites with one mean-value k-point. The search then went on from its low forms and hops in 432 sites with the Γ point. In all it took 120 relaxations and 113 bands in r²SCAN. r²SCAN's barrier is from single points on the deciding structures, at 520 eV with one mean-value k-point. HSE06's adds to each of those the change from r²SCAN to HSE06 in the 128-site cell, where both relaxed the forms and the bands. HSE06 had no search of its own. The barrier has no spin polarisation. Single points at 420 eV, with the searches' k-points, then tested the lowest form and the highest saddle against r²SCAN's triplet and, if that lay under 2.5 eV above, against a start with opposite spins. Warnings about magnetism can come from those. A charged cell has a uniform background, and no correction, which would nearly cancel in a barrier. There is no zero-point, thermal, spin–orbit or added dispersion term.", "known_errors": "Against measured barriers of interstitials, r²SCAN missed 13 in covalent semiconductors, mostly silicon, by 0.11 eV on average (at worst 0.75 too low); 5 of H, Li and He in TiO₂, SnO₂ and In₂O₃ by 0.42 eV on average (at worst 1.15 too low); and 10 loosely measured ones, most in nitrides, by 0.43 eV on average (at worst 1.15 too low). HSE06 did about as well. None was of a halogen or in HfO₂, ZrO₂ or Al₂O₃, and a measured barrier can include trapping or be along a harder direction. The search can miss a lower form or path. A second one, with other random starts and twice the effort, moved 3 of 97 barriers by over 0.1 eV. VASP, on the same structures, came within 0.02 eV of 18 r²SCAN barriers of closed-shell defects in hosts with a gap, on average, and 0.11 at worst.", "migration_barrier_eV": {"r2SCAN": 5.37, "HSE06": 5.46}, "r2SCAN_barrier_is_for_travel": "in all three dimensions", "directions": {"about": "These are r²SCAN's as relaxed, and those by extent count from form A. Directions and planes are in the conventional cell, and stand for their equivalents, which together may span more dimensions than one path does. All but the lowest had a lighter search, and so are upper bounds.", "r2SCAN_barriers_by_extent_of_travel_eV": {"in all three dimensions": 5.36}, "if_it_never_rests_on_a_host_site": {"r2SCAN_barrier_eV": 0.54, "from_a_form_whose_r2SCAN_energy_is_eV": 4.85, "which_is": "Ga between the sites. Nearest to the guest are 1 B at 1.74 Å, 2 N at 1.74 to 1.75 Å, 2 N at 2.09 to 2.11 Å and 4 B at 2.14 to 2.16 Å."}}, "path": {"about": "Structures and energies here are r²SCAN's as relaxed, before the final single points, and energies count from form A. A letter stands for all of a form's copies by symmetry, and a hop may be taken either way. Up to five of the lowest forms are listed, with those on the path. Other atoms than those named may lie well off their sites.", "forms": {"A": {"r2SCAN_energy_eV": 0.0, "is": "Ga on a site of B, with a displaced B atom 2.8 Å from it. Nearest to the guest are 4 N at 1.80 to 1.83 Å."}, "B": {"r2SCAN_energy_eV": 1.0, "is": "Ga on a site of B, with a displaced B atom 3.2 Å from it. Nearest to the guest are 4 N at 1.76 to 1.82 Å."}, "C": {"r2SCAN_energy_eV": 1.35, "is": "Ga on a site of B, with a displaced B atom 2.8 Å from it. Nearest to the guest are 4 N at 1.79 to 1.80 Å."}, "D": {"r2SCAN_energy_eV": 1.41, "is": "Ga on a site of B, with a displaced B atom 2.5 Å from it. Nearest to the guest are 4 N at 1.79 to 1.82 Å."}, "E": {"r2SCAN_energy_eV": 4.85, "is": "Ga between the sites. Nearest to the guest are 1 B at 1.74 Å, 2 N at 1.74 to 1.75 Å, 2 N at 2.09 to 2.11 Å and 4 B at 2.14 to 2.16 Å."}, "F": {"r2SCAN_energy_eV": 5.07, "is": "Ga between the sites. Nearest to the guest are 2 N at 1.73 to 1.79 Å, 3 B at 1.78 to 2.03 Å and 2 N at 2.05 to 2.09 Å."}}, "hops": [{"hop": 1, "between": ["B", "A"], "largest_moves": "B by 1.1 Å and B by 1.0 Å", "r2SCAN_energies_along_it_eV": [1.0, 1.41, 2.1, 0.79, 0.0]}, {"hop": 2, "between": ["B", "F"], "largest_moves": "B by 1.5 Å and Ga by 1.2 Å", "r2SCAN_energies_along_it_eV": [1.0, 1.86, 3.0, 4.16, 4.97, 5.36, 5.07], "is_the_highest": true}, {"hop": 3, "between": ["F", "F"], "largest_moves": "Ga by 1.5 Å", "r2SCAN_energies_along_it_eV": [5.07, 5.1, 5.17, 5.1, 5.07]}], "a_sequence_of_hops_that_repeats": [1, 2, 3, 2, 1], "at_the_highest_saddle": "Nearest to the guest are 3 N at 1.80 to 1.90 Å, 2 B at 1.82 to 1.85 Å, 2 B at 2.06 to 2.14 Å and 1 N at 2.19 Å."}, "r2SCAN_as_relaxed_by_sites_in_the_supercell_eV": {"128": 5.4, "432": 5.36, "128, for the larger cell's form and saddle": 5.41}, "structures": {"about": "The cells are the host's r²SCAN ones. The atoms are those within 4.5 Å of the guest, in Å from it, as r²SCAN relaxed them. The saddle needn't lie beside the lowest form.", "space_group": "F-43m (216)", "conventional_cell_ang": [[3.61, 0.0, 0.0], [0.0, 3.61, 0.0], [0.0, 0.0, 3.61]], "supercell_ang": [[0.0, 10.829, 10.829], [10.829, 0.0, 10.829], [10.829, 10.829, 0.0]], "lowest_form": ["Ga 0.00 0.00 0.00", "N 1.00 1.06 -1.06", "N -1.06 1.06 1.00", "N -1.05 -1.02 -1.05", "N 0.95 -1.24 0.95", "B -1.88 0.04 1.80", "B 1.80 0.04 -1.88", "B 1.78 0.73 1.78", "B -1.88 -1.84 -0.06", "B -0.06 -1.84 -1.88", "B -1.87 -0.01 -1.87", "B -0.03 1.86 -1.88", "B -1.88 1.86 -0.03", "B -0.07 -1.94 1.81", "B 1.81 -1.94 -0.07", "B 1.80 1.98 -0.14", "B -0.14 1.98 1.80", "B 1.88 -0.70 1.88", "N -0.92 -0.89 2.66", "N 2.66 -0.89 -0.92", "N -2.74 -0.89 0.86", "N 0.86 -0.89 -2.74", "N 0.77 1.14 2.70", "N 2.70 1.14 0.77", "N -0.97 -2.75 0.87", "N 0.87 -2.75 -0.97", "N 0.84 2.80 0.84", "N -2.75 0.91 -0.94", "N -0.94 0.91 -2.75", "N -0.94 2.74 -0.94", "B -0.05 0.03 3.57", "B 3.57 0.03 -0.05", "B -0.04 -3.64 -0.04", "B -3.65 0.01 -0.04", "B -0.04 0.01 -3.65", "B -0.06 3.67 -0.06", "N -2.77 0.92 2.70", "N 2.70 0.92 -2.77", "N 0.86 -2.79 2.72", "N 2.72 -2.79 0.86", "N -2.77 -2.73 -0.94", "N -0.94 -2.73 -2.77", "N -2.78 2.75 0.86", "N 0.86 2.75 -2.78", "N -2.77 -0.90 -2.77", "N 2.70 2.81 -0.99", "N -0.99 2.81 2.70", "N 2.80 -1.16 2.80", "B -1.85 -1.80 3.58", "B 3.58 -1.80 -1.85", "B -3.65 -1.79 1.77", "B 1.77 -1.79 -3.65", "B 1.76 3.67 1.76", "B -1.87 1.84 3.58", "B 3.58 1.84 -1.87", "B 1.78 -3.67 1.78", "B -1.86 -3.63 1.77", "B 1.77 -3.63 -1.86", "B 3.62 1.91 1.77", "B 1.77 1.91 3.62", "B -3.66 1.83 1.77", "B 1.77 1.83 -3.66", "B -1.85 -3.62 -1.85", "B -1.85 3.63 -1.85", "B -3.65 1.82 -1.85", "B -1.85 1.82 -3.65", "B -3.66 -1.80 -1.85", "B -1.85 -1.80 -3.66", "B -1.88 3.67 1.77", "B 1.77 3.67 -1.88", "B 1.77 -1.93 3.66", "B 3.66 -1.93 1.77"], "highest_saddle": ["Ga 0.00 0.00 0.00", "N -0.01 -0.23 1.78", "N 1.66 0.26 -0.64", "B -1.36 1.20 0.15", "B 0.66 -1.24 1.19", "N -0.36 -1.79 -0.52", "B 0.70 1.15 -1.56", "B -1.28 -0.82 -1.50", "N -0.28 2.07 -0.65", "N -2.21 0.12 -0.63", "N -0.27 0.12 -2.35", "B 0.73 0.96 2.34", "B 2.48 1.03 0.38", "N 1.53 1.86 1.30", "B -1.21 -0.91 2.36", "B 0.63 2.83 0.37", "B -1.21 -2.65 0.41", "B 2.46 -0.79 -1.43", "N 1.77 -1.89 1.47", "N -2.06 -1.71 1.32", "B 0.64 -2.62 -1.40", "N -2.08 1.91 1.28", "B -3.00 -0.80 0.38", "N 1.53 -1.70 -2.30", "B 0.64 -0.81 -3.23", "B -1.19 2.89 -1.49", "N 1.58 1.97 -2.40", "B -3.05 1.02 -1.48", "B 2.57 -0.82 2.31", "N -2.10 -1.73 -2.35", "B -1.19 1.02 -3.25", "N 1.65 0.07 3.21", "N 3.36 0.08 1.31", "N -0.24 1.87 3.12", "N -2.09 1.93 -2.36", "B 0.63 -2.77 2.36", "B 2.52 -2.68 0.41", "B -1.15 2.78 2.19", "N -0.27 -1.83 3.24", "N -2.07 0.07 3.14", "N -0.26 -3.54 1.34", "N 3.35 -1.71 -0.49", "B -2.96 0.98 2.19", "N 1.55 -3.52 -0.48", "N 3.38 1.93 -0.51", "N -0.26 3.70 1.29", "B 2.48 2.83 -1.42", "N 1.56 3.71 -0.51", "N -3.87 0.09 1.30", "N 3.37 0.10 -2.33", "B -2.99 2.82 0.38", "N -2.08 -3.54 -0.49", "B 2.48 1.01 -3.25", "N -0.26 -3.52 -2.31", "B -2.98 -2.63 -1.41", "B 0.68 -0.85 4.09", "N -3.87 -1.72 -0.51", "B -1.15 0.98 4.03", "N -2.08 3.73 -0.53", "B -1.16 -2.63 -3.23", "B 2.45 2.79 2.21", "B 4.26 -0.81 0.41", "N -3.89 1.91 -0.52", "B 0.65 2.85 -3.26", "N 1.55 0.10 -4.12", "N -0.26 3.75 -2.37", "N -0.26 -1.71 -4.12", "B -3.00 -0.81 -3.25"]}, "warnings_in_any_run_including_those_set_aside": {"cutoff_below_recommended": "The cutoff of 420 eV is below the recommended 500 eV.", "neb_end_point": "The first end point is at least 0.991 eV higher than another geometry on the same side of the energy maximum, so the barrier from this end point is underestimated.", "barrier_in_doubt": "The path is highest at an end point, so it has no barrier, to the accuracy of force_tolerance.", "lost_moment": "An atom or the cell lost its initial magnetic moment."}, "run_times": ["a first look at one charge, with several r²SCAN relaxations side by side, in our DFT code (129 atoms): 101 s on 16 vCPUs (AMD EPYC).", "a stretch of the search, which is many r²SCAN relaxations and elastic bands, in our DFT code, 4 runs (129 to 433 atoms): 5,328 to 8,624 s each on 16 vCPUs (AMD EPYC).", "r²SCAN single point, in our DFT code, 2 runs (129 atoms): 15 to 22 s each on 16 vCPUs (AMD EPYC).", "r²SCAN single point, at the higher cutoff and on the finer mesh, in our DFT code, 6 runs (433 atoms): 49 to 76 s each on 16 vCPUs (AMD EPYC).", "relaxations in r²SCAN and then in HSE06, in our DFT code (129 atoms): 67 s on 16 vCPUs (AMD EPYC).", "elastic bands in r²SCAN and then in HSE06, with their ends' relaxations, in our DFT code, 5 runs (129 atoms): 308 to 473 s each on 16 vCPUs (AMD EPYC).", "HSE06 single point, in our DFT code (129 atoms): 37 s on 16 vCPUs (AMD EPYC).", "r²SCAN single points that test a closed shell against spin-polarised states, in our DFT code (433 atoms): 131 s on 16 vCPUs (AMD EPYC).", "r²SCAN and HSE06 single points that test a closed shell against spin-polarised states, in our DFT code, 2 runs (129 atoms): 119 to 137 s each on 16 vCPUs (AMD EPYC)."]}